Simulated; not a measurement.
{"material": "amorphous SiO₂/largely crystalline HfO₂ with an oxide layer of 75% Y and 25% La", "family": "dipole layers between amorphous silica and largely crystalline hafnia", "design": {"dopant": "Y", "codopant": "La", "share": 25}, "added_cations_1e14_per_cm2": {"La": 1.81, "Y": 5.44}, "method": "Learned potentials made this structure. NEP89 quenched the two films, and PET-MAD relaxed them, and then, with every mass set to 25 u, melted the middle of the stack at 5000 K, held it at 3200 K for 4.5 ps, cooled it to 1400 K in 9 ps and then to 100 K, and relaxed it. r²SCAN at 500 eV (PAW, Γ point, dipole correction) then relaxed it for up to 12 steps, towards 0.12 eV/Å. Atoms tagged 0 stayed where the potentials put them, and those tagged 2 moved as one body. The undoped stacks' and crystalline oxides' values were calculated beforehand in the DFT code, with the same PAW files. A threshold shift is the vacuum step of a blank, which is the same stack with a layer of HfO₂, less this stack's.", "check_against_measurements": "This method missed its check: for six elements, differences between mean shifts were 0.32 V off, where 0.25 was allowed and predicting no change gives 0.44. That supports a large change's direction, and not its size. The other quantities are unchecked. Measured with Y alone, in other stacks: −0.14 V for 0.1 nm of its oxide, and −0.22 V for 0.7 nm (Zheng et al., IEEE Transactions on Electron Devices, 2022).", "limits": "There is no silicon channel, gate metal or fixed charge, and the layer was put at the interface by hand. The potentials have no explicit long-range electrostatics. PET-MAD's energies favour large dipoles more than r²SCAN's do, so it probably exaggerates differences between layers. The slab's free faces can set its gap. The melt's height is fixed by an assumed volume for each oxide, which the added thickness mostly repeats.", "note": "This is one small glass. Its step scatters from glass to glass by 0.6 to 1.2 V, depending on the layer, so only the mean of many is a prediction. A state's shares are as the DFT code divides it among the atoms, and another division would give other shares.", "zero_of_the_shifts": "The blank only adds HfO₂ to HfO₂, which should shift nothing, yet its vacuum step lies 0.26 ± 0.05 V from that of the stack with no layer, for an unknown cause. So the zero of these shifts is unsure by about that much, and those from the blank were mostly more negative than the measured ones.", "threshold_shift_of_all_cells_V": {"mean": -0.357, "standard_error": 0.072, "cells": 128, "mean_from_the_stack_with_no_layer": -0.092}, "r2SCAN": {"vacuum_step_hafnia_less_silica_eV": -1.59, "slab_gap_eV": 4.35, "highest_filled_state_shares": {"O": 0.95, "Si": 0.0, "Hf": 0.05, "Y": 0.0, "La": 0.0}, "lowest_empty_state_shares": {"O": 0.39, "Si": 0.0, "Hf": 0.61, "Y": 0.0, "La": 0.0}, "threshold_shift_V": 0.09, "largest_force_left_eV_per_angstrom": 0.104, "dopants": {"La": {"effective_coordination_number": 6.23, "oxygen_bond_angstrom": 2.462, "share_of_its_oxygens_on_Si": 0.69, "share_of_its_oxygens_on_Hf": 0.54}, "Y": {"effective_coordination_number": 4.69, "oxygen_bond_angstrom": 2.243, "share_of_its_oxygens_on_Si": 0.65, "share_of_its_oxygens_on_Hf": 0.48}}, "Si_O_Si_bridges": 38, "oxygens_on_one_Si": 20, "O_O_bonds": 0}, "structure_from_the_learned_potentials": {"cell_angstrom": [10.5, 10.5, 29.0], "elements": "O Si O O O O Si O O O Si O O O Si O O Si O Si O Si O O O Si O Si Si O Si Si O O O O Si O O O O O Si O O O O O Si Si Si Si O O O O O O O O Si O O Si Si Si O O Si O Si O O Hf O Hf Hf Hf Hf O Hf O Hf Hf O O Hf O Hf O Hf O Hf O O Hf O O O Hf O Hf O O O O O O O O O O Hf O O O O O O O O O O O Hf Hf Hf O Hf O O Hf O O O O Hf O Hf O Hf O O O O O O O O Y Y O O O O La Y O O La Y Y Y O", "tags": "01010000100110100100010101110100001000111101111011010101101111101001001111221122122112121211222211111221222112212122211112221221111212111222212111111111111111111111", "positions_angstrom": [[2.121, 7.28, 5.099], [6.157, 8.473, 9.823], [10.264, 1.556, 7.834], [6.464, 6.847, 18.63], [2.691, 8.242, 7.588], [8.355, 8.876, 6.654], [4.831, 10.38, 5.983], [0.05, 10.174, 5.873], [5.632, 4.646, 11.07], [6.27, 8.581, 8.222], [0.687, 0.964, 6.61], [1.329, 7.594, 12.418], [1.261, 2.523, 9.874], [10.127, 7.461, 5.47], [0.37, 7.502, 11.04], [0.096, 8.623, 7.886], [5.405, 4.219, 6.249], [6.083, 5.63, 9.892], [1.073, 3.748, 7.439], [0.381, 2.865, 8.593], [3.674, 9.359, 5.404], [9.054, 4.867, 10.272], [3.021, 3.514, 5.576], [8.609, 3.86, 11.464], [0.8, 4.905, 5.115], [9.822, 4.141, 16.658], [5.139, 5.391, 13.819], [5.105, 4.251, 12.548], [0.868, 6.426, 5.683], [9.971, 6.118, 10.993], [1.425, 3.586, 5.864], [3.498, 0.993, 8.205], [4.831, 1.484, 5.509], [4.603, 10.494, 7.575], [7.618, 8.578, 10.475], [6.742, 6.724, 6.492], [9.913, 8.779, 6.424], [4.023, 2.496, 7.808], [3.429, 0.843, 9.846], [3.025, 8.592, 14.376], [6.992, 8.945, 15.418], [7.695, 5.532, 9.675], [6.857, 8.356, 6.736], [5.611, 7.077, 10.393], [2.779, 9.795, 11.874], [9.753, 3.994, 9.126], [0.425, 3.87, 12.676], [1.055, 6.288, 7.302], [2.064, 9.005, 13.116], [9.333, 3.525, 12.874], [1.317, 7.613, 8.192], [8.464, 8.912, 14.678], [0.813, 2.128, 5.461], [4.379, 3.795, 15.666], [2.126, 0.716, 7.353], [4.846, 0.862, 12.211], [2.537, 5.598, 14.757], [6.137, 9.443, 5.74], [10.006, 8.863, 11.163], [1.386, 7.433, 9.787], [4.082, 10.493, 11.116], [3.6, 3.785, 12.4], [0.821, 9.799, 13.8], [5.452, 5.758, 6.862], [8.514, 9.464, 11.472], [3.242, 7.932, 6.071], [4.287, 6.706, 6.256], [5.091, 9.5, 10.397], [4.372, 2.923, 6.264], [5.309, 5.519, 8.469], [4.055, 5.32, 15.117], [4.221, 0.31, 16.274], [5.98, 4.35, 18.183], [7.804, 5.426, 18.46], [2.605, 3.33, 21.88], [4.355, 4.744, 22.366], [4.373, 5.685, 18.419], [9.428, 2.693, 19.854], [4.355, 9.991, 22.379], [6.109, 5.856, 22.085], [5.986, 8.47, 19.723], [9.604, 3.326, 21.884], [0.855, 4.741, 22.366], [2.554, 8.355, 19.723], [2.634, 1.829, 18.059], [2.605, 0.604, 22.083], [9.747, 8.428, 19.753], [4.354, 8.617, 23.851], [0.842, 0.55, 18.428], [7.851, 3.368, 23.838], [4.305, 0.495, 18.429], [5.708, 9.416, 17.938], [9.606, 2.075, 23.468], [2.604, 8.578, 21.896], [4.351, 3.372, 23.836], [0.856, 9.989, 22.379], [2.565, 9.708, 18.231], [9.372, 6.682, 18.726], [1.006, 4.535, 20.264], [0.881, 5.743, 18.644], [4.614, 6.37, 16.303], [7.857, 4.742, 22.369], [0.854, 6.176, 23.896], [7.861, 9.212, 20.055], [4.356, 0.933, 23.896], [6.102, 3.331, 21.882], [6.102, 8.579, 21.896], [2.648, 4.56, 18.249], [9.435, 1.301, 18.252], [0.856, 0.931, 23.898], [0.858, 3.37, 23.836], [0.86, 1.958, 19.932], [2.605, 7.322, 23.475], [4.358, 4.486, 20.189], [7.86, 6.175, 23.899], [9.605, 0.598, 22.088], [6.107, 0.604, 22.085], [2.294, 7.106, 17.986], [8.229, 4.587, 16.61], [7.882, 4.435, 20.165], [7.693, 1.877, 20.187], [9.606, 5.854, 22.081], [9.603, 8.575, 21.894], [4.355, 6.177, 23.895], [6.036, 2.922, 19.751], [7.854, 9.989, 22.381], [6.105, 2.079, 23.466], [0.907, 7.209, 20.099], [2.601, 3.149, 19.762], [10.242, 9.242, 17.982], [0.832, 9.785, 20.223], [2.606, 2.08, 23.465], [4.277, 1.912, 19.992], [2.604, 5.856, 22.08], [4.253, 7.198, 19.758], [0.277, 5.459, 16.516], [0.086, 1.133, 14.663], [7.855, 0.93, 23.901], [9.607, 7.322, 23.475], [0.855, 8.617, 23.851], [6.107, 7.325, 23.477], [4.359, 9.736, 20.185], [7.85, 8.616, 23.852], [8.129, 0.487, 11.321], [9.204, 1.966, 13.331], [10.325, 2.881, 15.831], [7.059, 1.659, 15.32], [6.007, 1.601, 18.129], [1.128, 0.511, 16.334], [2.998, 2.005, 15.821], [4.869, 8.744, 15.852], [9.87, 4.03, 18.317], [9.52, 7.71, 14.905], [9.16, 10.244, 15.371], [6.197, 3.189, 13.133], [0.41, 5.799, 14.055], [2.038, 2.552, 11.866], [8.117, 9.188, 13.086], [1.838, 1.801, 13.977], [1.006, 8.624, 16.17], [6.703, 3.739, 15.212], [6.919, 1.13, 13.0], [7.582, 0.457, 17.06], [8.772, 4.516, 14.026]]}, "structure_after_r2SCAN": {"cell_angstrom": [10.5, 10.5, 29.0], "elements": "O Si O O O O Si O O O Si O O O Si O O Si O Si O Si O O O Si O Si Si O Si Si O O O O Si O O O O O Si O O O O O Si Si Si Si O O O O O O O O Si O O Si Si Si O O Si O Si O O Hf O Hf Hf Hf Hf O Hf O Hf Hf O O Hf O Hf O Hf O Hf O O Hf O O O Hf O Hf O O O O O O O O O O Hf O O O O O O O O O O O Hf Hf Hf O Hf O O Hf O O O O Hf O Hf O Hf O O O O O O O O Y Y O O O O La Y O O La Y Y Y O", "tags": "01010000100110100100010101110100001000111101111011010101101111101001001111221122122112121211222211111221222112212122211112221221111212111222212111111111111111111111", "positions_angstrom": [[2.121, 7.28, 5.099], [6.245, 8.43, 9.81], [10.264, 1.556, 7.834], [6.491, 6.478, 18.43], [2.691, 8.242, 7.588], [8.355, 8.876, 6.654], [4.831, 10.38, 5.983], [0.05, 10.174, 5.873], [5.664, 4.59, 11.002], [6.27, 8.581, 8.222], [0.687, 0.964, 6.61], [1.393, 7.392, 12.313], [1.332, 2.469, 9.787], [10.127, 7.461, 5.47], [0.391, 7.387, 10.989], [0.096, 8.623, 7.886], [5.405, 4.219, 6.249], [6.093, 5.626, 9.874], [1.073, 3.748, 7.439], [0.381, 2.865, 8.593], [3.674, 9.359, 5.404], [9.026, 4.807, 10.252], [3.021, 3.514, 5.576], [8.564, 3.739, 11.378], [0.8, 4.905, 5.115], [9.836, 3.866, 16.344], [5.195, 5.262, 13.718], [5.145, 4.142, 12.457], [0.868, 6.426, 5.683], [9.96, 6.028, 10.999], [1.425, 3.586, 5.864], [3.498, 0.993, 8.205], [4.831, 1.484, 5.509], [4.603, 10.494, 7.575], [7.761, 8.386, 10.325], [6.742, 6.724, 6.492], [9.913, 8.779, 6.424], [4.023, 2.496, 7.808], [3.458, 0.769, 9.84], [3.123, 8.391, 14.188], [7.07, 8.648, 15.223], [7.7, 5.518, 9.646], [6.857, 8.356, 6.736], [5.613, 7.073, 10.398], [2.891, 9.492, 11.677], [9.762, 3.971, 9.111], [0.451, 3.61, 12.448], [1.055, 6.288, 7.302], [2.155, 8.783, 12.946], [9.371, 3.278, 12.711], [1.317, 7.613, 8.192], [8.511, 8.669, 14.444], [0.813, 2.128, 5.461], [4.333, 3.589, 15.467], [2.126, 0.716, 7.353], [4.695, 0.827, 12.24], [2.565, 5.502, 14.58], [6.137, 9.443, 5.74], [10.102, 8.787, 11.08], [1.409, 7.32, 9.753], [4.134, 10.391, 11.079], [3.626, 3.722, 12.319], [0.901, 9.585, 13.576], [5.452, 5.758, 6.862], [8.585, 9.351, 11.306], [3.242, 7.932, 6.071], [4.287, 6.706, 6.256], [5.366, 9.583, 10.474], [4.372, 2.923, 6.264], [5.309, 5.519, 8.469], [4.054, 5.133, 14.946], [4.298, 0.027, 16.015], [6.072, 3.987, 17.839], [7.872, 5.107, 18.193], [2.646, 2.975, 21.575], [4.397, 4.389, 22.06], [4.507, 5.33, 18.158], [9.49, 2.388, 19.549], [4.396, 9.636, 22.074], [6.151, 5.501, 21.78], [6.006, 8.146, 19.436], [9.645, 2.971, 21.579], [0.896, 4.387, 22.06], [2.545, 8.055, 19.405], [2.698, 1.572, 17.767], [2.646, 0.249, 21.778], [9.776, 8.123, 19.45], [4.395, 8.262, 23.546], [0.883, 0.263, 18.124], [7.892, 3.014, 23.533], [4.349, 0.196, 18.154], [5.761, 9.107, 17.674], [9.647, 1.72, 23.162], [2.646, 8.223, 21.59], [4.393, 3.017, 23.531], [0.897, 9.635, 22.074], [2.612, 9.442, 17.937], [9.388, 6.401, 18.428], [1.013, 4.189, 19.959], [0.889, 5.449, 18.351], [4.633, 6.138, 16.151], [7.898, 4.387, 22.064], [0.896, 5.821, 23.591], [7.886, 8.889, 19.766], [4.397, 0.578, 23.591], [6.144, 2.977, 21.576], [6.144, 8.224, 21.591], [2.702, 4.346, 18.002], [9.478, 1.018, 17.957], [0.897, 0.577, 23.592], [0.899, 3.016, 23.531], [0.92, 1.642, 19.634], [2.647, 6.968, 23.17], [4.454, 4.145, 19.894], [7.902, 5.821, 23.594], [9.646, 0.244, 21.783], [6.148, 0.249, 21.78], [2.107, 6.931, 17.637], [8.252, 4.324, 16.347], [7.928, 4.097, 19.876], [7.763, 1.549, 19.901], [9.648, 5.499, 21.776], [9.645, 8.22, 21.589], [4.396, 5.822, 23.59], [6.105, 2.575, 19.461], [7.895, 9.634, 22.076], [6.147, 1.725, 23.161], [0.922, 6.878, 19.842], [2.642, 2.853, 19.454], [10.243, 8.979, 17.701], [0.873, 9.464, 19.92], [2.647, 1.726, 23.16], [4.323, 1.595, 19.71], [2.645, 5.501, 21.775], [4.231, 6.894, 19.389], [0.294, 5.176, 16.225], [0.123, 0.864, 14.419], [7.897, 0.576, 23.596], [9.648, 6.967, 23.17], [0.897, 8.262, 23.546], [6.148, 6.97, 23.172], [4.391, 9.408, 19.897], [7.892, 8.261, 23.547], [8.133, 0.346, 11.104], [9.211, 1.712, 13.116], [10.365, 2.572, 15.598], [7.062, 1.362, 15.079], [6.068, 1.279, 17.853], [1.2, 0.248, 16.061], [3.055, 1.696, 15.536], [4.935, 8.468, 15.609], [9.882, 3.752, 18.016], [9.56, 7.455, 14.59], [9.222, 9.976, 15.152], [6.211, 3.04, 13.008], [0.449, 5.545, 13.787], [2.196, 2.366, 11.708], [8.126, 9.069, 12.893], [1.865, 1.567, 13.735], [1.054, 8.315, 15.92], [6.653, 3.432, 15.136], [6.916, 0.977, 12.792], [7.642, 0.118, 16.805], [8.882, 4.238, 13.916]]}, "run_times": ["melt and quench of 2 cells with the learned potential PET-MAD, 64 runs (164 atoms): 2,254 to 5,238 s each on 4 vCPUs (AMD EPYC, Intel Xeon).", "r²SCAN relaxation, 128 runs (164 atoms): 128 to 759 s each on 16 vCPUs (AMD EPYC, Intel Xeon).", "HSE06 single point, 4 runs (164 atoms): 476 to 512 s each on 16 vCPUs (AMD EPYC)."]}